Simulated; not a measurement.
{"formula": "ScZn3", "space_group": "P6_3/mmc", "property": "optical response and colour of a metal", "method": {"name": "r²SCAN", "program": "dft", "known_error": "In our tests on 21 metals, its reflectance near 633 nm missed the measured one by 4 percentage points in the median, but by 19 to 28 in copper, TiN and AuAl₂, and in an earlier test by 38 in VN."}, "notes": ["The spectrum is that of independent particles, without local fields or spin–orbit coupling. The free electrons' damping isn't calculated, but taken as 0.1 eV. The transitions between bands are smeared by 0.1 eV, and their lifetimes, which would smooth peaks and dips, are left out.", "A reflectance is a flat surface's at normal incidence, and the colour is that of its mirror reflection in daylight. They and ε are means over polarisations. The film is free-standing and has that mean ε, and the sunlight is AM1.5G. The sphere is far smaller than the wavelength, and a value for a range is a mean over photon energy.", "The lowest plasmon is taken as the first energy at which ε₁ rises through zero with an ε₂ under 2, or under 5 if that zero is sharp. The strongest peak of energy loss can lie far higher. Over 8 eV ε₁ often grazes zero, so the plasmon can be many eV wide, and another zero could have counted. Its energy hasn't been tested against measurement."], "caution": "The crystal's structure or ground state is in some doubt; see the notes after the results.", "values": {"unscreened_plasma_energy_of_free_electrons_eV": 4.76, "least_unscreened_plasma_energy_over_polarisations_eV": 4.53, "polarisation_of_plasmon_and_onset": "along c", "lowest_plasmon_eV": 13.86, "interband_onset_eV": null, "reflectance_percent": {"450 nm": 53, "550 nm": 60, "633 nm": 63, "650 nm": 64}, "permittivity_at_633_nm": {"ε1": -9.6, "ε2": 16}, "interband_ε2": {"0.5 eV": 102, "0.75 eV": 77, "1 eV": 52, "1.25 eV": 31, "1.5 eV": 20, "2 eV": 15, "3 eV": 13, "5 eV": 10}, "plasmonic_quality_−ε1/ε2_at_633_nm": 0.59, "colour_CIELAB": {"L*": 82, "a*": 0, "b*": 6, "C*": 6}, "sunlight_absorbed_by_an_opaque_piece_percent": 33, "daylight_through_a_10_nm_film_percent": 31, "width_of_hyperbolic_range_eV": 0.0, "absorption_of_a_small_sphere_in_water_um2_per_um3": {"400 to 700 nm": 20, "700 to 1350 nm": 4.3}, "mean_interband_ε2_from_800_to_2500_nm": 55}, "structure": {"cell": {"a": 5.86, "c": 4.323}, "sites": [["Sc", "2c", "1/3", "2/3", 0.25], ["Zn", "6h", 0.8428, 0.6856, 0.25]], "relaxed_in": "r²SCAN", "starting_structure": "a calculated one from the Materials Project"}, "ground_state": {"method": "r²SCAN", "program": "dft", "energy_above_hull_meV_per_atom": 30, "magnetic_order": "none"}, "notes_on_the_results": {"notes": ["The free electrons' plasma energy is 4.76 eV (4.5 across c and 5.2 along c). The plasmon is given for light polarised along c, where the crystal conducts best. That polarisation's ε₁ first rises through zero at 2.10 eV, but with an ε₂ of 11 that is too damped to count as a plasmon. The lowest zero that is sharp, or has little loss, is the plasmon at 13.86 eV.", "Up to 8 eV, the mean ε₂ of the transitions between bands has local peaks of 103 at 0.5 eV, 15 at 2.8 eV and 13 at 4.4 eV. For light polarised along c, the ε₂ of the transitions between bands is already over 1 at 0.3 eV, the lowest energy that is looked at, so no onset is given. A clear window, in which it stays under 1 just above the plasmon, is looked for only where the plasmon lies under 5 eV.", "At 633 nm, by axis, ε is −13 + 18i across c and −3.2 + 13i along c. Depending on the polarisation, it reflects 69% across c and 52% along c, a contrast of 16 points by the unrounded values.", "Between 0.5 and 5 eV, a small sphere of it in water absorbs with its most prominent peak at 3.76 eV, where its cross-section for each volume is 41 μm² per μm³ and ε is 0.72 + 7.1i for the polarisation that absorbs most. By 5 eV that cross-section has risen further, to 51. The sphere's plasmon needs ε₁ near −3.5 and a small ε₂.", "From 3.60 eV to 4.43 eV, ε₁ is negative for one polarisation and positive for another, and that is the widest of several such stretches. But to count as hyperbolic it has to be larger in size than ε₂ in both, and no such range is 0.05 eV wide. Within that stretch it comes nearest at 4.04 eV, where ε is 2.5 + 7.2i across c and −3.3 + 9.4i along c.", "The remaining notes are on the crystal's structure and ground state.", "The crystal lies 30 meV per atom above another structure of this formula, one built by analogy with a form of LuZn₃, in space group Pnma."]}, "run_times": {"this_property": ["r²SCAN single point with independent-particle optics (8 atoms, 640 k-points, 99 bands, k·p interpolation between the k-points): 80 s on 4 vCPUs (Intel Xeon)."]}}